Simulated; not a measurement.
{"formula": "Co4MnS8", "space_group": "C2/m", "property": "orbital make-up of the electronic states", "method": {"name": "r²SCAN, with Löwdin's projections of the states", "program": "our DFT code", "known_error": "In our tests on 61 crystals, our DFT code and VASP agreed within 0.05 eV on a centre and 1 point on a share nine times in ten, but another choice of orbitals often changes a share by 10 to 60% of itself, and typically moves a centre by 0.1 eV, or by 0.3 for an early metal's d and 0.7 for a metal's p."}, "notes": ["Our DFT code projects the states on free atoms' orbitals, made orthogonal by Löwdin's method, and our own script averages over energy, so counts and shares are approximate.", "A shell's centre is the mean energy of the middle 80% of its filled states, over all its element's atoms, and its marks are the means around their 10% and 90% points. Its count includes its share of the bonds, so a formally empty shell has one too.", "Energies are from the Fermi level, and states are counted down to −12 eV, or −17 for S 3p. A shell may have gaps between its marks, so its centre is a mean and needn't be a level. Weight in a distant band can pull a mark far out, and the centre too.", "Densities of states are of both spins, and are converged to about 5%, except beside narrow peaks and in dips. Those at the Fermi level are averaged over about 0.1 eV, so beside a steep edge they take in its tail.", "The rest of the states lies in shells that aren't named, such as most elements' outer s, or in no orbital, as between the atoms. Most metals' empty p shells aren't projected on, so their neighbours' counts and shares take in part of that weight.", "The remaining notes are on the crystal's structure and ground state.", "Without a U, r²SCAN can turn an insulating sulfide or selenide with moments into a metal, as r²SCAN did GaV₄S₈ in our tests, though most such metals had no gap in HSE06 either.", "r²SCAN can give a metal moments that are too large, or that the real one lacks, and can choose the wrong order."], "structure": {"cell": {"a": 10.463, "b": 6.701, "c": 7.741, "beta": 131.69}, "sites": [["Co", "4g", 0, 0.2632, 0], ["Co", "4i", 0.2646, 0, 0.5073], ["Mn", "2c", 0, 0, 0.5], ["S", "4i", 0.0222, 0, 0.8284], ["S", "4i", 0.4674, 0, 0.1654], ["S", "8j", 0.2228, 0.2457, 0.6696]], "relaxed_in": "r²SCAN", "starting_structure": "a calculated one from the Alexandria database"}, "values": {"filled_shells": {"Co 3d": {"electrons_per_atom": 7.6, "centre_eV": -1.95, "lower_mark_eV": -4.4, "upper_mark_eV": -0.7}, "Mn 3d": {"electrons_per_atom": 5.3, "centre_eV": -3.45, "lower_mark_eV": -5.5, "upper_mark_eV": -1.2}, "S 3p": {"electrons_per_atom": 4.5, "centre_eV": -3.83, "lower_mark_eV": -6.2, "upper_mark_eV": -0.9}}, "states_at_the_fermi_level_per_eV_per_atom": 0.37, "mean_states_per_eV_per_atom_in_ranges_from_the_fermi_level": {"−1.5 to 0 eV": 1.15, "−0.3 to 0 eV": 0.41, "0 to 0.3 eV": 0.26, "0 to 1.5 eV": 0.37}, "shares_at_the_fermi_level_percent": {"S 3p": 53, "Co 3d": 37, "Mn 3d": 7, "the rest": 4}, "states_at_the_fermi_level_per_eV_per_atom_of_its_element": {"Co 3d": 0.45, "Mn 3d": 0.32, "S 3p": 0.32}}, "ground_state": {"method": "r²SCAN", "program": "our DFT code", "energy_above_hull_meV_per_atom": 57, "magnetic_order": "ferromagnetic"}, "notes_on_the_results": {"notes": ["Within 1.5 eV of the Fermi level the density of states, per eV and atom and averaged over about 0.1 eV, is highest (1.93) at −1.25 eV. It stays above half of that from −1.63 to −0.53 eV, which reaches beyond those 1.5 eV. Within 1.5 eV of the Fermi level it is lowest (0.21) at +0.50 eV."]}, "run_times": {"this_property": ["Our DFT code, r²SCAN single point with density of states (13 atoms, 7×7×7 k-mesh, 13×13×13 k-mesh for the density of states, spin-polarised): 1.9 min on 16 vCPUs (AMD EPYC)."]}}